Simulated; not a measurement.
{"formula": "GaSb", "space_group": "P6_3mc", "property": "self-trapping of a carrier as a small polaron", "of": {"carrier": "hole"}, "method": {"name": "r²SCAN+rVV10 supercell at one k-point, searched from several distortions in PBEsol, with the carrier's self-interaction avoided by taking its energy from an orbital of the distorted, neutral cell and its forces from a run with a twentieth of it", "program": "VASP 6.6.1, with our DFT code for the permittivities", "known_error": "In 34 cases in oxides and halides, of which only three were free holes, it agreed with measurement on whether a carrier traps itself."}, "notes": ["A starting distortion around a single atom was calculated for Sb and Ga.", "The values leave out spin–orbit coupling.", "The remaining notes are on the crystal's structure and ground state.", "The ground state's two gaps alone don't show whether spin–orbit coupling has inverted the bands.", "With spin–orbit coupling a gap in r²SCAN+rVV10 is usually too narrow, unless the bands are inverted, so it needn't be nearer the real one than the gap without."], "caution": "The crystal's structure or ground state is in some doubt; see the notes after the results.", "structure": {"cell": {"a": 4.301, "c": 7.094}, "sites": [["Ga", "2b", "1/3", "2/3", 0], ["Sb", "2b", "1/3", "2/3", 0.3737]], "relaxed_in": "r²SCAN+rVV10", "starting_structure": "a calculated one from the Materials Project"}, "values": {"trapping_energy_eV": 0.0}, "ground_state": {"method": "r²SCAN+rVV10", "program": "our DFT code", "energy_above_hull_meV_per_atom": 12, "magnetic_order": "none"}, "notes_on_the_results": {"notes": ["The supercell has 48 atoms, and its images lie 11.2 Å apart. In that cell, at one mean-value k-point, away from Γ, VASP relaxed two starting distortions with PBEsol, in which none bound the hole, and then the likeliest of them with r²SCAN+rVV10. In r²SCAN+rVV10, at that k-point, the undistorted cell's highest filled orbital is 69% on Sb and 31% on Ga, counting only what lies within spheres about the atoms.", "No self-trapped hole was found. From the likeliest starting structure it spread too far to count as localised in both functionals, even when the forces that it exerts on the atoms were artificially increased. So the trapping energy is given as 0. A large polaron, wider than the cell, isn't ruled out.", "The remaining notes are on the crystal's structure and ground state.", "The crystal lies 12 meV per atom above another structure of this formula, one from the Materials Project in space group F-43m.", "In r²SCAN+rVV10, a gap as narrow as this crystal's is often half the real one, or less."]}, "run_times": {"this_property": ["Our DFT code, r²SCAN single point, 2 runs (4 atoms): 6 s (108 k-points) and 9 s (486 k-points) on 4 vCPUs.", "Our DFT code, r²SCAN single point with band energies, 2 runs (4 atoms, 245 k-points): 7 s (bands at 15 k-points) and 12 s (bands at 112 k-points) on 4 vCPUs (Intel Xeon).", "Our DFT code, r²SCAN DFPT Γ-point phonons, permittivity and Born charges with their ground state (4 atoms, 486 k-points, 1,568-point k-mesh for the density and further k-points of its own for the field's response): 68 s on 16 vCPUs (AMD EPYC)."]}}